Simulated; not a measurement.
{"formula": "KAu4Sn6", "space_group": "Fddd", "property": "Mössbauer parameters", "of": {"nucleus": "197Au"}, "method": {"name": "r²SCAN", "program": "dft", "known_error": "Those of linear gold(I) were 11 to 38% too small, and those of square-planar gold(III) up to 1.9 mm/s off, most of all where the measured one is near zero."}, "notes": ["Spin–orbit coupling is left out, which can move the gradients at and beside Au and Sn. In our tests it moved some heavy elements' by next to nothing, and Bi's in Bi₂Se₃ by over half.", "The line was fitted to shifts from −1.47 to +2.45 mm/s, so one outside that range may be further off."], "values": {"sites": {"Au1": {"isomer_shift_mm_per_s": null, "quadrupole_splitting_mm_per_s": 1.16, "Vzz_1e21_V_per_m2": 10.9, "asymmetry": 0.15, "Vzz_axis": "at 83° to its shortest bond (to Sn)"}, "Au2": {"isomer_shift_mm_per_s": null, "quadrupole_splitting_mm_per_s": 0.75, "Vzz_1e21_V_per_m2": 6.97, "asymmetry": 0.33, "Vzz_axis": "along b"}}}, "structure": {"origin_choice": 2, "cell": {"a": 8.818, "b": 10.097, "c": 24.395}, "sites": [["K", "8a", 0.125, 0.125, 0.125], ["Au", "16g", 0.125, 0.125, 0.3182], ["Au", "16g", 0.125, 0.125, 0.4383], ["Sn", "16f", 0.125, 0.4784, 0.125], ["Sn", "32h", 0.1224, 0.3732, 0.2589]], "relaxed_in": "r²SCAN", "starting_structure": "a measured one from the Crystallography Open Database"}, "ground_state": {"method": "r²SCAN", "program": "dft", "energy_above_hull_meV_per_atom": 0, "magnetic_order": "none"}, "notes_on_the_results": {"notes": ["The parameters are for atoms at rest. Velocities are for the γ ray of 77.3 keV. The splitting has the sign of eQVzz, for the ground level's tabulated quadrupole moment Q of +547 mb (Stone, IAEA, INDC(NDS)-0833, 2021). A site's number counts its element's sites in the structure's order.", "At Au1 the isomer shift comes out as +2.62 mm/s.", "At Au2 the isomer shift comes out as +2.66 mm/s.", "By Löwdin's projections in the DFT code, Au1's d orbitals hold 9.64 electrons, and dxy + dx²−y² − (dxz + dyz)/2 − dz² is −0.07, with z along the axis of Vzz; Au2's d orbitals hold 9.62 electrons, and dxy + dx²−y² − (dxz + dyz)/2 − dz² is −0.02, with z along the axis of Vzz. These counts move charge from anions to cations, so they compare only between sites with like neighbours, and to about 0.03 electron. A positive imbalance makes Vzz more positive, but uneven p orbitals, which aren't counted, often outweigh it.", "The isomer shift is against a source in Pt, from the density at the nucleus by a straight line that is fitted to the measured shifts of 12 sites. It misses those by nearly a fifth of their range, so the shift isn't given as a value."]}, "run_times": {"this_property": ["r²SCAN single point with electric field gradients (22 atoms, 384 k-points): 44 s on 16 vCPUs (Intel Xeon).", "r²SCAN single point with electric field gradients on a coarser k-mesh as a check (22 atoms, 189 k-points): 2.1 min on 4 vCPUs (Intel Xeon).", "r²SCAN single point (22 atoms, 189 k-points): 31 s on 16 vCPUs (AMD EPYC).", "Together these used 29 vCPU-minutes."]}}